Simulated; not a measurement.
{"formula": "Na3B7O12", "space_group": "P-1", "property": "elastic stiffness", "method": {"name": "r²SCAN, from the stresses under strains of about 1% with the atoms relaxed, at 0 K", "program": "dft", "known_error": "In our tests of r²SCAN on semiconductors and insulators without moments, the bulk modulus was typically 6% from the measured one (167 crystals), and the shear modulus 4%, mostly too high (57)."}, "notes": ["The constants are the independent ones, in Voigt's notation, with x along a and y in the plane of a and b.", "The first three moduli are a polycrystal's, as Hill's means of Reuss's and Voigt's bounds, and they give the sound speeds and the Debye temperature. The hydrostatic bulk modulus is a single crystal's, in the limit of zero pressure. The minimum conductivity is Cahill's estimate of what vibrations alone would carry in the same solid fully disordered, at high temperature, and isn't the crystal's.", "An elastically stable crystal can still have unstable vibrations.", "The remaining notes are on the crystal's structure and ground state.", "The gap in r²SCAN is typically 20 to 30% too narrow, by our tests."], "caution": "Some of these results are doubtful; see the notes after them.", "structure": {"cell": {"a": 6.649, "b": 8.226, "c": 8.867, "alpha": 95.55, "beta": 100.54, "gamma": 99.5}, "sites": [["Na", "2i", 0.0514, 0.0811, 0.2882], ["Na", "2i", 0.2659, 0.2293, 0.9786], ["Na", "2i", 0.4322, 0.268, 0.6638], ["B", "2i", 0.0989, 0.731, 0.2463], ["B", "2i", 0.1586, 0.4504, 0.2936], ["B", "2i", 0.1881, 0.4947, 0.725], ["B", "2i", 0.2729, 0.8708, 0.0487], ["B", "2i", 0.2886, 0.8468, 0.527], ["B", "2i", 0.4021, 0.9538, 0.8086], ["B", "2i", 0.4888, 0.3052, 0.3061], ["O", "2i", 0.045, 0.5946, 0.6839], ["O", "2i", 0.0994, 0.8154, 0.1067], ["O", "2i", 0.1242, 0.3375, 0.7595], ["O", "2i", 0.1735, 0.8572, 0.3846], ["O", "2i", 0.219, 0.5979, 0.2433], ["O", "2i", 0.2396, 0.9221, 0.9052], ["O", "2i", 0.2756, 0.3315, 0.3165], ["O", "2i", 0.2837, 0.9614, 0.65], ["O", "2i", 0.3946, 0.5411, 0.7325], ["O", "2i", 0.4122, 0.7305, 0.5431], ["O", "2i", 0.4638, 0.1655, 0.1883], ["O", "2i", 0.4706, 0.8771, 0.1342]], "relaxed_in": "r²SCAN", "starting_structure": "a measured one from the Crystallography Open Database"}, "values": {"bulk_modulus_GPa": 40.4, "shear_modulus_GPa": 28.0, "young_modulus_GPa": 68.2, "poisson_ratio": 0.22, "elastically_stable": true, "elastic_constants_GPa": {"C11": 134, "C12": 40.8, "C13": 11.9, "C22": 95.0, "C23": 24.8, "C33": 69.4, "C44": 14.4, "C55": 27.9, "C66": 54.5, "C14": -13.1, "C15": 12.9, "C16": -11.9, "C24": -16.3, "C25": 2.4, "C26": -4.2, "C34": -14.5, "C35": 7.3, "C36": 2.2, "C45": -3.6, "C46": -0.5, "C56": -7.6}, "density_g_per_cm3": 2.4, "hydrostatic_bulk_modulus_GPa": 30.3, "bulk_modulus_bounds_GPa": [30.3, 50.4], "shear_modulus_bounds_GPa": [21.8, 34.1], "universal_anisotropy_index": 3.5, "bulk_over_shear_modulus": 1.44, "young_moduli_along_x_y_z_GPa": [108, 68.7, 52.9], "linear_compressibilities_along_x_y_z_per_TPa": [6.91, 8.82, 17.3], "longitudinal_sound_speed_km_per_s": 5.69, "transverse_sound_speed_km_per_s": 3.42, "mean_sound_speed_km_per_s": 3.78, "debye_temperature_K": 512, "minimum_lattice_thermal_conductivity_W_per_m_K": 1.4}, "measured": ["Measured on (Na2O)0.30(B2O3)0.70 (alloy, amorphous): density 2.34 g/cm³ (annealed glass, batch composition, Archimedes in kerosene)."], "ground_state": {"method": "r²SCAN", "program": "dft", "energy_above_hull_meV_per_atom": 0, "magnetic_order": "none"}, "notes_on_the_results": {"notes": ["The crystal is so anisotropic that its polycrystal's moduli are only a rough guide."]}, "run_times": {"this_property": ["r²SCAN relaxation in a fixed cell for the elastic constants, 13 runs (44 atoms, 45 k-points): from 19 s (2 steps) to 43 s (6 steps) on 16 vCPUs (AMD EPYC), summing to 7.5 min."]}}